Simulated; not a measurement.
{"title": "an adsorbed RuF taking F from the terrace, and leaving as RuF₂, on RuAl(110) with 4 F on the cell's terrace", "sort": "a metal adatom's uptake of a ligand, and its desorption", "process": "chemical etching, by neutral molecules or atoms in a vacuum, with no ions, light or solvent", "equation": "*RuF + *F → RuF₂(g)", "notation": "A star marks an atom or group that is bound to the metal, and (g) one molecule in the gas. The adatom is written with every ligand that touches it, whether or not that also touches the terrace.", "surface": "RuAl(110), with one Ru adatom as *RuF, and 4 further F on the terrace in each cell (4.0 per nm²). A learned potential relaxed 240 arrangements, and DFT 3 of the lowest that have just those ligands on the adatom, a further F near it and a whole terrace. The lowest that kept those ligands and the terrace in DFT is used, and another form may be lower.", "series": [{"series": "A metal's adatom takes a ligand from the terrace and desorbs (the element that it takes: F; the atoms of that element that it already has: 1; its other ligands, which are O atoms: 0; the atoms of that element on the cell's terrace: 4)", "what_changes": "the metal and its face", "here": "Ru on RuAl(110)"}, {"series": "A metal's adatom takes a ligand from the terrace and desorbs (the metal and its face: Ru on RuAl(110); the atoms of that element that it already has: 1; its other ligands, which are O atoms: 0; the atoms of that element on the cell's terrace: 4)", "what_changes": "the element that it takes", "here": "F"}, {"series": "A metal's adatom takes a ligand from the terrace and desorbs (the metal and its face: Ru on RuAl(110); the element that it takes: F; its other ligands, which are O atoms: 0; the atoms of that element on the cell's terrace: 4)", "what_changes": "the atoms of that element that it already has", "here": 1}, {"series": "A metal's adatom takes a ligand from the terrace and desorbs (the metal and its face: Ru on RuAl(110); the element that it takes: F; the atoms of that element that it already has: 1; its other ligands, which are O atoms: 0)", "what_changes": "the atoms of that element on the cell's terrace", "here": 4}], "method": {"slab": "The slab was cut from the bulk crystal, with 4 atomic layers. The lowest 2 are held at the bulk's places. For this record DFT relaxed all but the 32 held atoms of the slab's 70 (Al₃₂Ru₃₃F₅), in a periodic cell of 11.91 by 10.31 Å at 125° (1.00 nm²) that is 22.5 Å high.", "dft": "Plane-wave PAW DFT, with a cutoff of 570 eV (around which the plane waves fade out), a 3×3 mesh of k-points centred on Γ, Gaussian smearing of 0.2 eV and a dipole correction. Each gas is one molecule in a box, at the same cutoff. Structures were converged on r²SCAN+rVV10's own forces, to 0.03 eV/Å unless a doubt says otherwise, by our optimiser, in which a learned potential only chooses the next point. Each energy is then a single point with a search for lower electronic states, magnetic ones included. The values in rev-vdW-DF2 and RPBE are such single points on r²SCAN+rVV10's structures, and not those methods' own minima or saddles. RPBE has no dispersion term, so can put a state that dispersion binds, as it does a large adsorbed molecule, far too high.", "search": "Paths were searched with the potential PET-MAD (PET-MAD-S 1.6, learned from r²SCAN without spin), with D3(BJ) added. From 2 choices of reacting atoms it relaxed 378 poses with the bonds half made, tried to climb from 5 of them to saddles, and drove the bonds from 40 other starts, and found 40 paths, repeats included. The choices were of these sorts: with F pulled along the terrace; with F pulled off the terrace. 2 of the lowest paths were then tried in DFT. Each saddle has a negative curvature in DFT, and was followed down on both sides. A lower path, or another reaction altogether, may exist. Beside those counts, a second search from 44 new starts, with another learned potential, offered DFT one further path. A further search with the first potential set a terrace's F down all around the group, and pulled it in from 2 places where it came to rest. That gave no path, or none that looked clearly better, for DFT to follow. Lastly, a learned potential tried 267 hops, turns and uptakes, in search of a lower route, with any minima that the terrace's symmetry or an exchange of like atoms relates taken as one. DFT sized 2 routes, by a few steps of relaxation at new minima, and across the proposed modes of new saddles. DFT tried and failed to follow 1 route to a sound product. The record gives the best that DFT then followed, with each saddle converged and followed down on both sides. Not every saddle's vibrations were calculated, and at those without, only a few directions were tested for a second negative curvature.", "zero_point_terms": "They are harmonic, from the vibrations of 9 atoms at and around the reacting bonds, with all the others held.", "warnings": "The optimiser's points go through the program's interface for dynamics, which can warn of a trajectory's energy whenever the search jumps to an unrelated structure. A real change of electronic state at a given structure shows against its single point, and is then listed as a doubt."}, "known_errors": ["This sort of step hasn't been checked against measurements. In a related check of 14 measured bonds of H, O, Cl and I atoms to metals, r²SCAN+rVV10 overbound by a mean 12% (28% in the four with a halogen), where RPBE erred by 5%.", "In 25 such steps whose site and path were searched again, from other seeds and harder, the barrier moved by a mean 0.09 eV (16%). It fell by 0.1 to 0.2 eV in four, and rose by 0.1 to 0.5 eV in six. ", "Energies are electronic ones, extrapolated to no smearing, with no zero-point, thermal or entropy terms and no spin–orbit coupling. They hold for this slab and coverage, and the slab's size wasn't varied for this case.", "The adatom stands for one that a step edge, an ion or earlier etching has supplied, and the cost of making it isn't included. Real metals often etch through a thicker reacted layer, or as dimers and trimers, which weren't calculated."], "doubts": ["The leaving molecule has an open shell, for which semilocal DFT without spin–orbit coupling is less sure. That bears only on the energies to the gas.", "Some of these results are doubtful; see the notes after them."], "reacting_bonds": {"mechanism_searched": "The adatom binds one more F, which may also stay bound to the terrace. The path ends at the adsorbed RuF₂, if that has a minimum, and the desorption is then given only as an energy.", "bonds_to_form": ["Ru65–F67"], "bonds_free_to_break_or_stay": ["Ru56–F67", "Al64–F67"]}, "outcome": "Two saddles were found on the path. The step's largest rise is from the surface before the step to the products apart. At the path's end the new ligand is on 1 terrace atom.", "values": [{"quantity": "barrier"}, {"quantity": "reverse barrier"}, {"quantity": "largest rise", "definition": "Each method's own largest rise from one state to a later one, between the reactants and the products, among the states that it calculated. In r²SCAN+rVV10 it's from the surface before the step to the products apart.", "eV": {"r²SCAN+rVV10": 4.51, "rev-vdW-DF2": 4.95, "RPBE": 3.61}, "agreement": "The slab's 2 methods with dispersion span 0.44 eV, or 10% of r²SCAN+rVV10's value.", "zero_point_term_to_add_eV": {"r²SCAN+rVV10": -0.03}}, {"quantity": "reaction energy", "definition": "The energy of the products apart less that of the surface before the step. It's negative where the step releases energy. The surface after is the lowest of 6 relaxed forms.", "eV": {"r²SCAN+rVV10": 4.51, "rev-vdW-DF2": 4.95, "RPBE": 3.61}, "agreement": "The slab's 2 methods with dispersion agree on the sign, and span 0.44 eV, or 10% of r²SCAN+rVV10's value. RPBE, without dispersion, has the same sign as r²SCAN+rVV10.", "zero_point_term_to_add_eV": {"r²SCAN+rVV10": -0.03}}, {"quantity": "reaction energy before anything leaves"}, {"quantity": "desorption energy of what leaves", "definition": "The energy of the products apart less that of the path's end. It includes the surface's relaxation afterwards, and no barrier to it was searched for. The path's end may not be the adsorbed product's lowest form.", "eV": {"r²SCAN+rVV10": 3.99, "rev-vdW-DF2": 4.17, "RPBE": 2.85}, "agreement": "The slab's 2 methods with dispersion agree on the sign, and span 0.18 eV, or 5% of r²SCAN+rVV10's value. RPBE, without dispersion, has the same sign as r²SCAN+rVV10.", "zero_point_term_to_add_eV": {"r²SCAN+rVV10": -0.05}}, {"quantity": "reaction energy to the lowest adsorbed product found"}, {"quantity": "desorption energy from the lowest adsorbed product found", "definition": "The energy of the products apart less that of this adsorbed product. No barrier to it was searched for.", "eV": {"r²SCAN+rVV10": 4.38, "rev-vdW-DF2": 4.67, "RPBE": 3.28}, "agreement": "The slab's 2 methods with dispersion agree on the sign, and span 0.29 eV, or 7% of r²SCAN+rVV10's value. RPBE, without dispersion, has the same sign as r²SCAN+rVV10."}], "notes": ["In the surface after the step the other adsorbed F atoms are in the lowest arrangement that was relaxed for this record, so the energies to the gas include their rearranging.", "In rev-vdW-DF2 the atoms' moments differ much from r²SCAN+rVV10's in the surface before the step, the surface after the step, saddle 1, saddle 2 and the path's end.", "RPBE's values are less sure, since the program warned of saddle 2 and the path's end (unconfirmed state).", "In RPBE the atoms' moments differ much from r²SCAN+rVV10's in the surface before the step, the surface after the step, saddle 1, saddle 2 and the path's end."], "states": {"about": "All of these are r²SCAN+rVV10's, unless a key names another method. An atom's number is its place in the cell, and a bonded neighbour is any atom within about 1.3 times the sum of the covalent radii, which at a saddle can be a mere contact. Energies count from the surface before the step, with any arriving gas far away. An imaginary wavenumber is from DFT's curvature along a direction that the optimiser's model gave, so its size is a lower limit. Atoms' moments are Hirshfeld's. Where a molecule has no bound empty level, its LUMO is a state of its box. A d band's centre is taken from 10 eV below the Fermi level to 5 eV above. The dipole is the whole cell's, and is positive where its positive end is on top.", "in_order": [{"state": "the surface before the step", "is": "a minimum", "energy_eV": 0.0, "lengths_Å": {"Ru65–F67": 5.06, "Ru56–F67": 3.82, "Al64–F67": 1.99}, "bonded_neighbours_Å": {"Ru56": "Al62 2.52, Al61 2.52, Al59 2.53, Al64 2.56, Al48 2.57, Al46 2.59, Ru33 2.96, Ru40 2.97, Ru50 2.98, Ru54 3.06", "Al64": "F67 1.99, Ru35 2.53, Ru56 2.56, Ru49 2.56, Ru33 2.57, Ru50 2.61, Ru51 2.61, Al62 2.90, Al58 2.92, Al48 2.98, Al41 3.05", "Ru65": "F66 1.86, Ru55 2.31, Ru49 2.36, Al62 2.63, Al63 2.64", "F67": "Al58 1.91, Al64 1.99"}, "bader_charges_e": {"Ru56": -1.99, "Al64": 2.04, "Ru65": -0.18, "F67": -0.9}, "moments_muB": {"cell": -0.28, "Ru56": -0.21, "Al64": 0.0, "Ru65": -0.61, "F67": 0.0}, "work_function_eV": 5.67, "d_band_centres_from_the_fermi_level_eV": {"Ru56": -1.25, "Ru65": -1.7}, "cell's_moment_by_method_muB": {"r²SCAN+rVV10": 0.3, "rev-vdW-DF2": 0.0, "RPBE": 0.0}, "dipole_e_Å": -0.47}, {"state": "the path's start", "is": "a minimum", "energy_eV": 0.0, "lengths_Å": {"Ru65–F67": 5.06, "Ru56–F67": 3.82, "Al64–F67": 1.99}}, {"state": "saddle 1", "is": "a saddle", "energy_eV": 0.19, "lengths_Å": {"Ru65–F67": 4.68, "Ru56–F67": 3.4, "Al64–F67": 1.78}, "angles_deg": {"Ru56–F67–Ru65": 70, "Al64–F67–Ru65": 54}, "imaginary_wavenumber_per_cm": 76, "bonded_neighbours_Å": {"Ru56": "Al59 2.52, Al61 2.53, Al62 2.53, Al64 2.54, Al48 2.56, Al46 2.57, Ru40 2.91, Ru50 2.95, Ru33 2.99, Ru54 3.03", "Al64": "F67 1.78, Ru56 2.54, Ru49 2.57, Ru51 2.61, Ru50 2.63, Ru33 2.63, Ru35 2.65, Al62 2.83, Al48 3.07, Al58 3.13", "Ru65": "F66 1.86, Ru55 2.31, Ru49 2.37, Al62 2.62, Al63 2.66", "F67": "Al64 1.78"}, "bader_charges_e": {"Ru56": -2.04, "Al64": 2.09, "Ru65": -0.15, "F67": -0.87}, "moments_muB": {"cell": -2.2, "Ru56": -0.11, "Al64": -0.01, "Ru65": -0.75, "F67": -0.02}, "work_function_eV": 5.79, "dipole_e_Å": -0.53, "other_bonds_since_the_reactants": "Ru51–F68 and Al58–F67 parted"}, {"state": "intermediate 1", "is": "a minimum", "energy_eV": 0.0, "lengths_Å": {"Ru65–F67": 3.56, "Ru56–F67": 2.33, "Al64–F67": 1.75}, "other_bonds_since_the_reactants": "Ru51–F68 and Al58–F67 parted"}, {"state": "saddle 2", "is": "a saddle", "energy_eV": 0.92, "lengths_Å": {"Ru65–F67": 2.33, "Ru56–F67": 3.26, "Al64–F67": 1.77}, "angles_deg": {"Ru56–F67–Ru65": 96, "Al64–F67–Ru65": 96}, "imaginary_wavenumber_per_cm": 137, "bonded_neighbours_Å": {"Ru56": "Al61 2.51, Al46 2.56, Al62 2.56, Al59 2.56, Al64 2.57, Al48 2.58, Ru40 2.87, Ru54 2.96, Ru50 2.98, Ru33 3.01", "Al64": "F67 1.77, Ru56 2.57, Ru51 2.60, Ru50 2.61, Ru49 2.69, Ru33 2.83, Ru35 3.01, Ru65 3.07, Al62 2.85", "Ru65": "F66 1.89, F67 2.33, Ru49 2.27, Ru55 2.59, Al62 2.46, Al64 3.07", "F67": "Al64 1.77, Ru65 2.33"}, "bader_charges_e": {"Ru56": -1.9, "Al64": 1.97, "Ru65": 0.23, "F67": -0.86}, "moments_muB": {"cell": -1.3, "Ru56": -0.03, "Al64": 0.0, "Ru65": -1.04, "F67": -0.03}, "work_function_eV": 5.61, "dipole_e_Å": -0.43, "other_bonds_since_the_reactants": "Ru51–F68, Al58–F67 and Al63–Ru65 parted"}, {"state": "the path's end", "is": "a minimum", "lengths_Å": {"Ru65–F67": 2.11, "Ru56–F67": 3.18, "Al64–F67": 1.82}, "bonded_neighbours_Å": {"Ru56": "Al61 2.51, Al59 2.55, Al46 2.55, Al64 2.57, Al48 2.57, Al62 2.58, Ru40 2.85, Ru54 2.98, Ru50 2.99, Ru33 3.02", "Al64": "F67 1.82, Ru56 2.57, Ru51 2.58, Ru50 2.59, Ru49 2.67, Ru33 2.74, Ru35 2.90, Ru65 3.02, Al62 2.85", "Ru65": "F66 1.97, F67 2.11, Ru49 2.35, Ru55 2.73, Al62 2.44, Al64 3.02", "F67": "Al64 1.82, Ru65 2.11"}, "bader_charges_e": {"Ru56": -1.89, "Al64": 1.96, "Ru65": 0.18, "F67": -0.84}, "moments_muB": {"cell": -1.92, "Ru56": 0.01, "Al64": 0.0, "Ru65": -1.26, "F67": -0.02}, "work_function_eV": 5.03, "dipole_e_Å": -0.11, "other_bonds_since_the_reactants": "Ru55–F66 and Al64–Ru65 formed, and Ru51–F68, Al58–F67 and Al63–Ru65 parted"}, {"state": "the surface after the step", "is": "a minimum", "bonded_neighbours_Å": {"Ru56": "F70 2.32, Al64 2.51, Al46 2.52, Al62 2.53, Al61 2.54, Al48 2.64, Al59 2.73, Ru54 2.77, Ru33 2.93, Ru40 2.97", "Al64": "Ru50 2.51, Ru56 2.51, Ru35 2.55, Ru33 2.55, Ru49 2.60, Ru51 2.60, Al48 2.83, Al58 3.00, Al62 3.00, Al41 3.09"}, "bader_charges_e": {"Ru56": -1.56, "Al64": 1.8}, "moments_muB": {"cell": -0.46, "Ru56": -0.26, "Al64": 0.01}, "work_function_eV": 5.26, "cell's_moment_by_method_muB": {"r²SCAN+rVV10": 0.5, "rev-vdW-DF2": 0.0, "RPBE": 0.0}, "dipole_e_Å": -0.23}, {"state": "the leaving gas", "is": "a molecule of RuF₂", "lengths_Å": {"Ru65–F67": 1.87}, "bonded_neighbours_Å": {"Ru65": "F67 1.87, F66 1.87", "F67": "Ru65 1.87"}, "bader_charges_e": {"Ru65": 1.27, "F67": -0.64}, "moments_muB": {"molecule": 4.0, "Ru65": 3.52, "F66": 0.24, "F67": 0.24}, "homo_lumo_gap_eV": {"r²SCAN+rVV10": 1.95}}]}, "structures": {"about": "Positions in Å of the reacting groups and the atoms that hold them, with the vacuum along +z. The minima and saddles are r²SCAN+rVV10's. The slab is periodic in its plane, so two bonded atoms may be printed a cell apart.", "the path's start": "Ru49 3.08 4.22 12.24; Ru55 -0.05 4.22 12.20; Ru56 3.01 0.00 12.29; Al58 7.42 2.20 12.37; Al62 1.60 2.09 12.39; Al63 1.51 6.32 12.37; Al64 4.50 2.08 12.30; Ru65 1.46 4.20 13.95; F66 1.47 4.05 15.80; F67 5.99 1.98 13.62", "saddle 1": "Ru49 3.05 4.23 12.27; Ru55 -0.05 4.18 12.22; Ru56 2.99 -0.07 12.28; Al58 7.52 1.94 12.37; Al62 1.57 2.03 12.35; Al63 1.40 6.27 12.50; Al64 4.39 2.04 12.47; Ru65 1.43 4.07 13.99; F66 1.44 3.80 15.83; F67 5.45 1.67 13.85", "saddle 2": "Ru49 3.01 4.34 12.26; Ru55 0.02 4.21 12.38; Ru56 2.94 -0.12 12.27; Al58 7.58 1.96 12.49; Al62 1.47 1.97 12.20; Al63 1.32 6.34 12.37; Al64 4.25 2.02 12.82; Ru65 1.88 3.54 14.05; F66 0.74 4.31 15.35; F67 3.69 2.14 14.49", "the path's end": "Ru49 2.97 4.32 12.28; Ru55 0.04 4.22 12.43; Ru56 2.94 -0.13 12.26; Al58 7.58 1.97 12.49; Al62 1.47 1.98 12.19; Al63 1.35 6.35 12.30; Al64 4.27 2.02 12.70; Ru65 1.97 3.33 14.16; F66 0.35 4.38 14.58; F67 3.66 2.09 14.41"}, "notes_on_the_results": {"doubts": ["In r²SCAN+rVV10 this slab is slightly lower with weak magnetic moments, which may be an artefact of the functional.", "The program warned of the electronic state or energy of saddle 2 (unconfirmed state)."]}, "run_times": ["search for an adatom's site with the learned potential PET-MAD and D3(BJ), 2 runs (70 atoms): 649 to 709 s each on 16 vCPUs (AMD EPYC).", "r²SCAN+rVV10 relaxation, with the learned potential PET-MAD choosing the steps, 19 runs (67 to 70 atoms): 287 to 3,065 s each on 16 vCPUs (AMD EPYC, AMD EPYC 9755, Intel Xeon, Intel Xeon 6975P-C, Intel Xeon Platinum 8488C).", "r²SCAN+rVV10 single point, with a search for lower electronic states, 24 runs (67 to 70 atoms): 679 to 4,325 s each on 16 vCPUs (AMD EPYC, AMD EPYC 9755, Intel Xeon, Intel Xeon 6975P-C).", "r²SCAN+rVV10 relaxations of a molecule in the DFT code, from several shapes and spins (3 atoms): 2,332 s on 8 vCPUs (Intel Xeon).", "starts for a second search with the learned potential PET-MAD and D3(BJ), 2 runs (70 atoms): 246 to 301 s each on 8 vCPUs (AMD EPYC).", "searches for saddles and their ends with a learned potential, and not DFT, 7 runs (70 atoms): 14 to 53 s each on one shared H100.", "search for the step's paths with the learned potential PET-MAD and D3(BJ), 2 runs (70 atoms): 711 to 874 s each on 16 vCPUs (AMD EPYC, Intel Xeon).", "single points on a second search's paths with the learned potential PET-MAD and D3(BJ) (70 atoms): 44 s on 4 vCPUs (AMD EPYC).", "r²SCAN+rVV10 search for saddles and their ends in the DFT code, with the learned potential PET-MAD choosing the steps, 3 runs (70 atoms): 8,292 to 21,537 s each on 16 vCPUs (AMD EPYC, AMD EPYC 9755, Intel Xeon).", "relaxations with the learned potential PET-MAD and D3(BJ) (67 atoms): 569 s on 8 vCPUs (Intel Xeon).", "r²SCAN+rVV10 relaxation of a molecule in the DFT code, with the learned potential PET-MAD choosing the steps, 2 runs (3 atoms): 42 to 134 s each on 8 vCPUs (AMD EPYC, Intel Xeon).", "r²SCAN+rVV10 single point of a molecule in the DFT code, with a search for lower electronic states, 2 runs (3 atoms): 30 to 89 s each on 8 vCPUs (AMD EPYC, Intel Xeon).", "rev-vdW-DF2 single point of a molecule in the DFT code, with a search for lower electronic states (3 atoms): 29 s on 8 vCPUs (AMD EPYC).", "RPBE single point of a molecule in the DFT code, with a search for lower electronic states (3 atoms): 18 s on 8 vCPUs (AMD EPYC 9755).", "rev-vdW-DF2 single point, with a search for lower electronic states, 2 runs (70 atoms): 380 to 467 s each on 16 vCPUs (Intel Xeon).", "RPBE single point, with a search for lower electronic states, 2 runs (70 atoms): 376 to 422 s each on 16 vCPUs (AMD EPYC 9755, Intel Xeon).", "rev-vdW-DF2 single points on 3 structures in the DFT code, with a search for lower electronic states (70 atoms): 1,837 s on 16 vCPUs (Intel Xeon).", "RPBE single points on 3 structures in the DFT code, with a search for lower electronic states (70 atoms): 1,439 s on 16 vCPUs (AMD EPYC 9755).", "r²SCAN+rVV10 force constants by finite differences in the DFT code, 7 runs (67 to 70 atoms): 2,049 to 5,664 s each on 16 vCPUs (AMD EPYC, AMD EPYC 9755, Intel Xeon).", "r²SCAN+rVV10 force constants by finite differences in the DFT code (3 atoms): 312 s on 8 vCPUs (Intel Xeon).", "search for paths from an adatom's other sides with the learned potential PET-MAD and D3(BJ) (70 atoms): 1,978 s on 16 vCPUs (AMD EPYC).", "relaxations with a learned potential, and not DFT (70 atoms): 1 s on one shared H100.", "r²SCAN+rVV10 rough relaxation of a proposed saddle across its mode in the DFT code, with the learned potential PET-MAD choosing the steps, 5 runs (70 atoms): 821 to 1,406 s each on 16 vCPUs (AMD EPYC 9755).", "r²SCAN+rVV10 rough relaxation of a proposed minimum in the DFT code, with the learned potential PET-MAD choosing the steps, 4 runs (70 atoms): 890 to 1,091 s each on 16 vCPUs (AMD EPYC 9755).", "rev-vdW-DF2 single points on 4 structures in the DFT code, with a search for lower electronic states (70 atoms): 2,184 s on 16 vCPUs (AMD EPYC 9755).", "RPBE single points on 4 structures in the DFT code, with a search for lower electronic states (70 atoms): 2,998 s on 16 vCPUs (AMD EPYC 9755)."]}